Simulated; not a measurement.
{"formula": "Cs3Tl3CaCl8", "space_group": "R-3m", "property": "effective masses", "method": {"name": "r²SCAN+rVV10 without spin–orbit coupling or phonons, as the bare bands' conductivity masses, averaged over each edge's carriers at 300 K", "program": "The DFT code and BoltzTraP2 26.3.1", "known_error": "Without spin–orbit coupling, masses in compounds of Tl, Pb, Bi, Po or At can be far off, and in our tests on two lead chalcogenides were about four times the measured ones or more."}, "notes": ["A carrier's mass is the harmonic mean over directions.", "The distance to the next band is the least at one k-point, among the states within 0.1 eV of the edge.", "Spin–orbit coupling on its heavy atoms can change the masses markedly.", "Coordinates of k are in the reciprocal axes of the conventional cell.", "The remaining notes are on the crystal's structure and ground state.", "Without spin–orbit coupling, the gap in r²SCAN+rVV10 of a halide of Tl or Pb is typically about 10% too narrow.", "With spin–orbit coupling a gap in r²SCAN+rVV10 is usually too narrow, so it needn't be nearer the real one than the gap without."], "structure": {"cell": {"a": 9.07, "c": 23.767}, "sites": [["Cs", "9d", 0.5, 0, 0.5], ["Tl", "9e", 0.5, 0, 0], ["Ca", "3a", 0, 0, 0], ["Cl", "6c", 0, 0, 0.2574], ["Cl", "18h", 0.1441, 0.8559, 0.0662]], "relaxed_in": "r²SCAN+rVV10", "starting_structure": "a calculated one from the Alexandria database"}, "values": {"electron_mass_mₑ": 0.74, "electron_masses_by_direction_mₑ": {"in the ab plane": 0.67, "along c": 0.94}, "electron_density_of_states_mass_mₑ": 0.72, "effective_density_of_conduction_states_at_300_K_per_cm3": 1.5e+19, "conduction_bottom_at": "zone-boundary point k = (0, 0, 1.5)", "distance_to_the_next_conduction_band_eV": 0.3, "hole_mass_mₑ": 2.0, "hole_masses_by_direction_mₑ": {"in the ab plane": 1.6, "along c": 3.5}, "hole_density_of_states_mass_mₑ": 3.8, "effective_density_of_valence_states_at_300_K_per_cm3": 1.8e+20, "valence_top_at": "zone-boundary point k = (0.5, 0, 0.5)", "distance_to_the_next_valence_band_eV": 0.03}, "ground_state": {"method": "r²SCAN+rVV10", "program": "dft", "energy_above_hull_meV_per_atom": 62, "magnetic_order": "none"}, "run_times": {"this_property": ["r²SCAN+rVV10 single point with band energies, 5 runs (15 atoms, 16 k-points): from 7 s (bands at 17 k-points) to 33 s (bands at 320 k-points) on 16 vCPUs (Intel Xeon), summing to 1.8 min.", "BoltzTraP2, band interpolation and Boltzmann transport (15 atoms, 5 bands, 337 irreducible k-points): 3 s on 4 vCPUs (AMD EPYC).", "Together these used 30 vCPU-minutes."]}}